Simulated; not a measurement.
{"formula": "Ba2TiAs3", "space_group": "Cmcm", "property": "surface energy and work function", "of": {"face": "(2 0 1)", "termination": "Ba, with As at 0.65 Å beneath it as cut"}, "method": {"name": "r²SCAN+rVV10 on a slab", "program": "dft", "known_error": "In our r²SCAN tests, work functions were 0.2 eV too low on average and up to 0.7 (37 faces of 16 crystals), and five elements' mean surface energies within 21% of measurement; compounds' are untested."}, "notes": ["The surface stress is rough: in our test on one face of a metal, it went from 0.8 to 1.9 N/m with the mesh and the thickness.", "The cut breaks 12.6 Ba–As (3.31 to 3.48 Å), 2.5 Ti–As (2.56 Å) and 1.3 Ti–Ti (3.41 Å) bonds per nm², besides 2.5 As–As (2.92 Å) contacts, for the two new faces together.", "The slab is bare and stoichiometric. A learned potential (PET-OMat) chose its cut and starting positions, from which r²SCAN+rVV10 relaxed it. A reconstruction may have been missed, and no other thickness was tried."], "caution": "Some of these results are doubtful; see the notes after them.", "structure": {"cell": {"a": 12.637, "b": 9.186, "c": 5.845}, "sites": [["Ba", "8g", 0.1482, 0.1673, 0.25], ["Ti", "4c", 0, 0.5952, 0.25], ["As", "4c", 0, 0.8584, 0.25], ["As", "8e", 0.3491, 0, 0]], "relaxed_in": "r²SCAN+rVV10", "starting_structure": "a calculated one from the Alexandria database", "slab": {"atoms": 72, "thickness_A": 12.9, "surface_cell": {"a": 9.19, "b": 17.21, "gamma": 90.0}}}, "values": {"surface_energy_J_per_m2": 0.65, "work_function_eV": null, "tensile_surface_stress_averaged_over_directions_N_per_m": 0.7, "outer_atoms_move_out_from_slab_middle_A": {"Ba": -0.31}}, "ground_state": {"method": "r²SCAN+rVV10", "program": "dft", "energy_above_hull_meV_per_atom": 0, "magnetic_order": "antiferromagnetic", "kind_of_order_is_decided_in_this_method": false}, "notes_on_the_results": {"notes": ["The crystal has next to no gap, but the slab has one of 0.22 eV, and its Fermi level is taken at the middle of that. So its levels are unreliable, and aren't given as values.", "The slab loses the crystal's weak moments, of up to 0.12 μB, so its energy is counted from the crystal without them. A run can lose moments even where they would lower its energy, so a slab with moments may be lower.", "The remaining notes are on the crystal's structure and ground state.", "The magnetic order is undecided, since the lowest states are too close to rank with confidence. Only some starts reach its moments, and DFT often gives such a metal moments that the real one lacks, so this one's may not be real."]}, "run_times": {"this_property": ["The learned potential PET-OMat, first guess at the structure, which DFT may not use (24 atoms): 8 s on 4 vCPUs (AMD EPYC).", "The learned potential PET-OMat, screening and relaxations of candidate slabs, 3 runs (at most 96 atoms): from 33 s (1 face) to 3.6 min (12 faces) on 16 vCPUs (AMD EPYC), summing to 5.5 min.", "r²SCAN+rVV10 relaxation in a fixed cell, 4 runs (spin-polarised, cell with vacuum): from 3.0 min (48 atoms, 21 k-points, 5 steps) to 9.9 min (24 atoms, 28 k-points, 7 steps) on 16 vCPUs (Intel Xeon), summing to 29 min.", "r²SCAN+rVV10 single point, 9 runs: from 26 s (24 atoms, 384 k-points) to 4.8 min (72 atoms, 24 k-points, cell with vacuum) on 16 vCPUs, summing to 21 min.", "r²SCAN+rVV10 single point with band energies (72 atoms, 24 k-points, bands at 14 k-points, cell with vacuum): 7.2 min on 16 vCPUs (Intel Xeon).", "Together these used 17 vCPU-hours.", "These runs were for 3 cuts of its faces together."]}}